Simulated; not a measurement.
{"material": "amorphous Si₇₄Te₂₆ oxide", "family": "optical oxide films and glasses", "design": {"base": "Si", "second": "Te", "second_percent": 26, "third": null, "third_percent": 0, "fourth": null, "fourth_percent": 0}, "nominal_atomic_percent": {"O": 66.67, "Si": 24.67, "Te": 8.67}, "method": "One cell of this glass, which learned potentials quenched from the melt and DFT then relaxed. One cell's values scatter about the glass's. Springs kept the hot anions from pairing. So fast a quench leaves more disorder than a real glass has, and the composition may really crystallise or unmix. VASP then calculated the cells in r²SCAN+rVV10 at one k-point, without spin. A cell counts as relaxed if no force is over 0.15 eV/Å. A learned potential proposes how the ions follow a strain or a field, and directions in which it slides are pinned. That can leave one cell's modulus a fifth too high. The moduli are Voigt's averages, an upper bound. Neighbours are counted within 1.32 times the cation's usual distance to its three nearest anions, and their means are over the cations. The mean bond length averages each kind of bond's median. The formation energy is from the elements' crystals and molecules, whose runs had their own cutoff and k-meshes, with no correction. The electrons' responses are plain r²SCAN's. The spectrum is of independent electrons on a finer mesh, with the empty bands raised by HSE06's shift. Tauc's line is fitted where α is 30,000 to 200,000 per cm, and no gap is given where it ends well below the cells' lowest transitions. The index is at 633 nm, from ε∞ in a finite field, with that spectrum's dispersion.", "check_against_measurements": {"summary": "Against measurements on dense films and bulk glasses of oxides and oxynitrides, this method's mean error, and its root-mean-square error in a change, were: density 1% low and 5% (45 cases); Young's modulus 18% low and 21% (29 cases); index 1% high and 3% (34 cases); dielectric constant κ 3% low and 37% (76 cases); Tauc gap 13% low and 23% (31 cases, and 1 with no value). Over amorphous materials of all sorts, they were 1% high and 2% for 50 bond lengths, and 1% high and 13% for 53 coordination numbers. No formation energy or thermal conductivity was compared.", "properties": {"density": {"bar": "met", "least_change_taken_as_resolved": "12%"}, "Young's modulus": {"bar": "missed, with an error in a change of 21% (23% among films), against a bar of 11% and 64% for predicting no change", "least_change_taken_as_resolved": "26%"}, "refractive index": {"bar": "missed, with an error in a change of 4.1% among films, against a bar of 3.5% and 19% for predicting no change", "least_change_taken_as_resolved": "7%"}, "dielectric constant κ": {"bar": "missed, with an error in a change of 37% (45% among films), against a bar of 15% and 90% for predicting no change", "least_change_taken_as_resolved": "57%"}, "Tauc gap": {"bar": "missed, with an error in a change of 23%, against a bar of 9% and 39% for predicting no change", "least_change_taken_as_resolved": "26%"}, "mean bond length": {"bar": "missed, with an error in a change of 2.7% among films, against a bar of 2% and 22% for predicting no change", "least_change_taken_as_resolved": "4%"}, "mean coordination number": {"bar": "missed, with an error in a change of 13% (15% among films), against a bar of 10% and 69% for predicting no change", "least_change_taken_as_resolved": "17%"}}}, "atoms_in_the_cell": {"O": 68, "Si": 25, "Te": 9}, "density_g_per_cm3": 3.229, "youngs_modulus_gpa": 49.512, "mean_coordination": 4.029, "mean_bond_length_angstrom": 1.702, "formation_energy_ev_per_atom": -2.468, "static_dielectric_constant": 6.641, "refractive_index": 1.663, "bulk_modulus_gpa": 29.487, "shear_modulus_gpa": 20.289, "electronic_dielectric_constant": 2.686, "hse06_gap_between_levels_at_gamma_ev": 3.901, "failures": [], "structure_from_the_learned_potential": {"cubic_cell_side_angstrom": 11.42, "positions_angstrom": {"O": [[4.067, 10.753, 1.615], [11.41, 3.568, 2.788], [5.36, 9.113, 6.528], [6.493, 9.363, 2.136], [6.602, 3.888, 0.85], [4.751, 4.93, 10.446], [5.502, 1.479, 1.399], [9.018, 3.354, 10.079], [5.948, 0.361, 6.364], [3.279, 0.853, 6.66], [10.939, 11.331, 1.237], [1.185, 7.988, 9.466], [8.381, 6.327, 2.089], [0.423, 1.344, 6.441], [1.361, 1.293, 11.41], [11.126, 10.621, 3.702], [11.28, 7.224, 2.696], [5.85, 10.957, 9.044], [4.596, 5.567, 1.542], [7.015, 10.404, 4.52], [0.441, 9.091, 7.403], [6.955, 6.291, 4.269], [7.353, 2.08, 5.143], [7.824, 1.227, 9.447], [0.608, 3.879, 7.205], [2.537, 4.369, 2.697], [0.584, 8.396, 0.582], [3.27, 2.868, 10.56], [6.484, 4.421, 6.076], [9.301, 5.702, 11.135], [5.6, 3.486, 3.476], [8.228, 10.191, 10.086], [4.415, 9.184, 4.005], [2.403, 6.939, 2.021], [2.382, 4.829, 8.964], [8.45, 8.368, 3.702], [9.847, 7.595, 7.422], [1.625, 10.081, 5.347], [0.821, 5.473, 4.403], [8.55, 8.163, 0.215], [1.732, 9.196, 2.834], [6.692, 6.34, 0.089], [9.911, 1.435, 3.219], [8.063, 10.821, 7.548], [7.386, 6.757, 6.802], [1.748, 1.646, 8.831], [1.61, 3.096, 4.855], [3.589, 0.325, 10.227], [7.815, 7.773, 9.12], [10.282, 8.474, 9.652], [8.735, 10.682, 2.529], [2.392, 5.12, 0.156], [10.296, 1.086, 10.411], [0.505, 6.419, 7.811], [2.694, 7.936, 6.333], [2.847, 9.221, 11.087], [11.223, 4.667, 9.613], [8.721, 3.723, 2.967], [8.301, 1.743, 0.625], [9.657, 6.212, 4.444], [0.612, 10.482, 10.373], [0.297, 7.856, 5.132], [8.881, 5.415, 8.536], [10.41, 3.127, 5.146], [3.571, 9.596, 8.456], [2.193, 0.312, 3.419], [4.889, 6.513, 5.966], [4.843, 0.773, 4.025]], "Si": [[1.316, 10.462, 3.767], [8.36, 6.749, 3.624], [8.52, 6.885, 7.934], [1.252, 8.669, 6.103], [1.117, 7.943, 2.005], [9.619, 4.8, 9.835], [6.419, 6.013, 5.766], [3.184, 4.462, 10.322], [0.05, 0.33, 11.207], [8.758, 8.672, 10.108], [11.186, 6.667, 4.216], [2.497, 1.505, 10.277], [7.435, 11.137, 9.037], [10.178, 11.394, 2.64], [7.686, 9.677, 3.204], [1.292, 9.009, 10.675], [11.258, 7.88, 8.394], [0.396, 2.912, 5.948], [1.253, 4.116, 3.639], [0.834, 4.973, 8.392], [10.037, 3.026, 3.526], [8.853, 1.839, 10.53], [5.666, 5.135, 0.379], [8.245, 6.607, 0.528], [2.979, 5.491, 1.611]], "Te": [[4.292, 7.805, 7.348], [4.602, 9.012, 2.194], [7.145, 2.487, 2.051], [5.616, 2.925, 5.238], [4.415, 10.04, 10.09], [1.675, 0.314, 7.453], [7.837, 0.246, 5.803], [3.871, 1.112, 2.394], [4.499, 10.769, 5.572]]}}, "structure_relaxed_by_dft": {"cubic_cell_side_angstrom": 11.475, "positions_angstrom": {"O": [[4.385, 10.7, 1.72], [0.036, 3.394, 2.893], [5.096, 9.288, 6.515], [6.682, 9.239, 2.0], [6.69, 4.004, 0.955], [4.783, 4.963, 10.551], [5.627, 1.576, 1.359], [9.097, 3.35, 10.099], [5.913, 0.265, 6.257], [3.393, 0.524, 6.419], [11.091, 0.116, 1.303], [1.143, 8.106, 9.464], [8.377, 6.486, 2.111], [0.639, 1.315, 6.528], [1.254, 1.455, 11.182], [11.288, 10.746, 3.726], [11.301, 7.211, 2.647], [5.741, 11.127, 9.067], [4.596, 5.586, 1.587], [6.918, 10.601, 4.268], [0.407, 9.103, 7.341], [6.961, 6.271, 4.314], [7.384, 2.126, 5.326], [7.601, 1.292, 9.929], [0.631, 3.861, 7.348], [2.542, 4.362, 2.756], [0.557, 8.389, 0.536], [3.342, 2.875, 10.528], [6.391, 4.443, 6.185], [9.273, 5.706, 11.229], [5.732, 3.651, 3.59], [8.129, 10.241, 10.002], [4.577, 8.711, 3.814], [2.372, 6.922, 1.985], [2.388, 4.899, 9.061], [8.389, 8.435, 3.874], [9.874, 7.613, 7.428], [1.72, 9.995, 5.298], [0.739, 5.449, 4.376], [8.601, 8.223, 0.122], [1.696, 9.197, 2.772], [6.684, 6.431, 0.133], [9.836, 1.373, 3.367], [8.029, 0.011, 7.684], [7.433, 6.745, 6.83], [2.245, 1.46, 8.681], [1.686, 3.161, 4.982], [3.619, 0.312, 10.684], [7.832, 7.794, 9.115], [10.28, 8.611, 9.609], [8.919, 10.6, 2.499], [2.414, 5.036, 0.202], [10.192, 1.006, 10.494], [0.471, 6.445, 7.887], [2.596, 7.806, 6.345], [2.827, 9.259, 11.138], [11.273, 4.733, 9.729], [8.826, 3.745, 3.123], [8.525, 1.99, 0.837], [9.654, 6.245, 4.438], [0.584, 10.56, 10.487], [0.239, 7.846, 5.084], [8.942, 5.445, 8.611], [10.539, 3.05, 5.271], [3.368, 9.91, 8.535], [2.399, 0.19, 3.433], [4.917, 6.593, 6.056], [4.843, 1.053, 3.944]], "Si": [[1.409, 10.467, 3.732], [8.34, 6.819, 3.673], [8.561, 6.887, 7.962], [1.21, 8.628, 6.052], [1.094, 7.934, 1.962], [9.659, 4.827, 9.925], [6.434, 6.022, 5.818], [3.22, 4.473, 10.39], [0.009, 0.398, 11.241], [8.745, 8.757, 10.069], [11.184, 6.658, 4.165], [2.593, 1.492, 10.273], [7.321, 11.377, 9.168], [10.275, 11.46, 2.684], [7.736, 9.715, 3.15], [1.264, 9.075, 10.719], [11.277, 7.943, 8.397], [0.486, 2.884, 6.076], [1.266, 4.078, 3.705], [0.828, 5.012, 8.493], [10.112, 2.956, 3.66], [8.851, 1.908, 10.73], [5.694, 5.189, 0.435], [8.257, 6.697, 0.53], [2.975, 5.469, 1.651]], "Te": [[4.207, 7.871, 7.305], [4.8, 8.84, 2.033], [7.23, 2.609, 2.168], [5.601, 2.952, 5.28], [4.354, 10.117, 10.118], [1.836, 0.11, 7.419], [7.788, 0.276, 5.785], [3.998, 1.044, 2.211], [4.552, 10.84, 5.244]]}}, "run_times": ["melt and quench on the learned potential PET-MAD-S 1.6 (with VASP's single points, to correct its pressure), 6 runs (99 to 102 atoms): 6,871 to 13,885 s each on 4 vCPUs (AMD EPYC).", "r²SCAN+rVV10 relaxation in VASP, 6 runs (99 to 102 atoms): 320 to 1,642 s each on 16 vCPUs (AMD EPYC, Intel Xeon).", "r²SCAN response to a field in VASP, 4 runs (99 to 102 atoms): 843 to 2,171 s each on 16 vCPUs (AMD EPYC, Intel Xeon).", "r²SCAN response to a field in VASP (again, by damped steps, as the Born charges had missed their sum rule), 3 runs (102 atoms): 1,614 to 2,614 s each on 16 vCPUs (AMD EPYC).", "r²SCAN+rVV10 force constants in VASP, 4 runs (99 to 102 atoms): 627 to 770 s each on 16 vCPUs (AMD EPYC, Intel Xeon).", "r²SCAN+rVV10 elastic constants in VASP, 6 runs (99 to 102 atoms): 816 to 1,845 s each on 16 vCPUs (AMD EPYC).", "HSE06 levels in VASP, 4 runs (99 to 102 atoms): 126 to 230 s each on 16 vCPUs (AMD EPYC).", "r²SCAN optical spectrum in VASP, 4 runs (99 to 102 atoms): 569 to 1,023 s each on 16 vCPUs (AMD EPYC, Intel Xeon)."]}